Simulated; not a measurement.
{"formula": "KLiPaTe3", "space_group": "Cmcm", "property": "Bader charges", "method": {"name": "r²SCAN+rVV10, with Bader's analysis of the density", "program": "our DFT code", "known_error": "In our tests on over 100 crystals, our DFT code's and VASP's mean charges of an element differed by 0.01 e in the median, and by about 0.3 e at most, in perchlorates, where our DFT code's match a calculation with all the electrons."}, "notes": ["Sites are numbered by element in the order of the structure's list, and are given only where an element's atoms differ by 0.05 e or more.", "A Bader charge is not an oxidation state: in a salt it's usually smaller, and in an alloy it also counts how the atoms share the space.", "Our own script averages the atoms' charges, and gives any maximum of the density on a bond between two like atoms of a non-metal or metalloid to those atoms.", "The values leave out spin–orbit coupling.", "The remaining notes are on the crystal's structure and ground state.", "Few compounds of Pa have been made, so a missing competing phase is likelier than usual.", "A partly filled 5f shell has several states in r²SCAN, and a calculation can end in one that is up to 0.1 eV per atom above the lowest, with another gap and another ranking of the magnetic orders.", "With moments on an open 5f shell, the gap in r²SCAN+rVV10 was typically one to two thirds of HSE06's in our tests, both without spin–orbit coupling, which may narrow them.", "With spin–orbit coupling a gap in r²SCAN+rVV10 is usually too narrow, so it needn't be nearer the real one than the gap without.", "r²SCAN+rVV10 can choose the wrong magnetic order, or give one to a crystal that really has none."], "caution": "The crystal's structure or ground state is in some doubt; see the notes after the results.", "structure": {"cell": {"a": 4.519, "b": 15.051, "c": 11.725}, "sites": [["K", "4c", 0, 0.2527, 0.25], ["Li", "4c", 0, 0.5343, 0.25], ["Pa", "4a", 0, 0, 0], ["Te", "4c", 0, 0.932, 0.25], ["Te", "8f", 0, 0.366, 0.5551]], "relaxed_in": "r²SCAN+rVV10", "starting_structure": "a calculated one from the Open Quantum Materials Database"}, "values": {"mean_charges_e": {"K": 0.82, "Li": 0.86, "Pa": 1.91, "Te": -1.2}, "charges_of_unlike_sites_e": {"Te1": -1.27, "Te2": -1.17}, "mean_basin_volumes_Å3": {"K": 22.8, "Li": 3.8, "Pa": 23.5, "Te": 49.8}}, "ground_state": {"method": "r²SCAN+rVV10", "program": "our DFT code", "energy_above_hull_meV_per_atom": 0, "magnetic_order": "antiferromagnetic"}, "notes_on_the_results": {"notes": ["The remaining notes are on the crystal's structure and ground state.", "The ground state's moments on protactinium are the spins alone, without the orbital moments that spin–orbit coupling brings. The real moments on protactinium, and their order, may be quite different, or they may vanish.", "The ground state's band edges weren't searched for again with spin–orbit coupling, so its gap with that may be too wide."]}, "run_times": {"this_property": ["Our DFT code, r²SCAN+rVV10 single point with Bader charges (24 atoms, 48 k-points, spin-polarised): 1.7 min on 16 vCPUs (AMD EPYC)."]}}